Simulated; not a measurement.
{"formula": "K2HfSnTe4", "space_group": "P2/m", "property": "orbital make-up of the electronic states", "method": {"name": "r²SCAN+rVV10, with Löwdin's projections of the states", "program": "our DFT code", "known_error": "In our tests on 61 crystals, our DFT code and VASP agreed within 0.05 eV on a centre and 1 point on a share nine times in ten, but another choice of orbitals often changes a share by 10 to 60% of itself, and typically moves a centre by 0.1 eV, or by 0.3 for an early metal's d and 0.7 for a metal's p."}, "notes": ["Our DFT code projects the states on free atoms' orbitals, made orthogonal by Löwdin's method, and our own script averages over energy, so counts and shares are approximate.", "A shell's centre is the mean energy of the middle 80% of its filled states, over all its element's atoms, and its marks are the means around their 10% and 90% points. Its count includes its share of the bonds, so a formally empty shell has one too.", "Energies are from the valence-band top, and states are counted down to −17 eV. A shell may have gaps between its marks, so its centre is a mean and needn't be a level. Weight in a distant band can pull a mark far out, and the centre too.", "The shares of the highest filled and the lowest empty state are means over any states that are degenerate with them. Those within 0.3 eV can differ, since a flatter band nearby can outweigh that state.", "The rest of the states lies in shells that aren't named, such as most elements' outer s, or in no orbital, as between the atoms. Most metals' empty p shells aren't projected on, so their neighbours' counts and shares take in part of that weight.", "These states are calculated without spin–orbit coupling, which would split Hf 5d, Sn 5p and Te 5p, and could mix or swap the make-up of the band edges."], "caution": "The crystal's structure or ground state is in some doubt; see the notes after the results.", "structure": {"cell": {"a": 7.781, "b": 4.339, "c": 8.331, "beta": 106.48}, "sites": [["K", "1a", 0, 0, 0], ["K", "1e", 0.5, 0.5, 0], ["Hf", "1f", 0, 0.5, 0.5], ["Sn", "1g", 0.5, 0, 0.5], ["Te", "2m", 0.2165, 0, 0.6992], ["Te", "2n", 0.2415, 0.5, 0.2942]], "relaxed_in": "r²SCAN+rVV10", "starting_structure": "a calculated one from the Alexandria database"}, "values": {"filled_shells": {"K 3p": {"electrons_per_atom": 6.0, "centre_eV": -14.97, "lower_mark_eV": -15.3, "upper_mark_eV": -14.6}, "Hf 5d": {"electrons_per_atom": 2.7, "centre_eV": null, "lower_mark_eV": null, "upper_mark_eV": -1.3}, "Sn 5s": {"electrons_per_atom": 1.9, "centre_eV": -6.05, "lower_mark_eV": -9.6, "upper_mark_eV": -0.8}, "Sn 5p": {"electrons_per_atom": 1.9, "centre_eV": null, "lower_mark_eV": null, "upper_mark_eV": -2.0}, "Te 5s": {"electrons_per_atom": 1.8, "centre_eV": -11.39, "lower_mark_eV": -12.1, "upper_mark_eV": -9.5}, "Te 5p": {"electrons_per_atom": 4.7, "centre_eV": -2.87, "lower_mark_eV": -4.7, "upper_mark_eV": -1.4}}, "shares_within_0.3_eV_of_the_valence_band_top_percent": {"Te 5p": 60, "Sn 5s": 24, "Hf 5d": 9, "Sn 5p": 2, "the rest": 5}, "shares_within_0.3_eV_of_the_conduction_band_bottom_percent": {"Hf 5d": 78, "Te 5p": 8, "Te 5s": 1, "the rest": 12}, "shares_of_the_highest_filled_state_percent": {"Te 5p": 68, "Sn 5s": 27, "the rest": 5}, "shares_of_the_lowest_empty_state_percent": {"Hf 5d": 81, "Te 5p": 3, "the rest": 15}}, "ground_state": {"method": "r²SCAN+rVV10", "program": "our DFT code", "energy_above_hull_meV_per_atom": 0, "magnetic_order": "none"}, "notes_on_the_results": {"notes": ["Part of Hf 5d lies far down, among the s bands, which pull its lower mark down to −8.8 eV, and can pull its centre too, which comes out at −3.35 eV, so neither is given as a value.", "Part of Sn 5p lies far down, among the s bands, which pull its lower mark down to −11.4 eV, and can pull its centre too, which comes out at −4.36 eV, so neither is given as a value.", "The highest energy at which K 3p holds most of the states is −14.60 eV, and the next band begins 0.60 eV above that.", "The remaining notes are on the crystal's structure and ground state.", "In r²SCAN+rVV10, a gap as narrow as this crystal's is often half the real one, or less."]}, "run_times": {"this_property": ["Our DFT code, r²SCAN+rVV10 single point with density of states (8 atoms, 112 k-points, 728-point k-mesh for the density of states): 39 s on 16 vCPUs (Intel Xeon)."]}}